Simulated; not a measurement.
{"formula": "Sc2Ru12Si7", "space_group": "P-6", "property": "Mössbauer parameters", "of": {"nucleus": "99Ru"}, "method": {"name": "r²SCAN", "program": "dft", "known_error": "In our tests its isomer shifts missed 11 measured ones by 0.06 mm/s on average, of a range of 1.9."}, "notes": ["The parameters are for atoms at rest. Velocities are for the γ ray of 89.4 keV. The coupling is eQVzz, for the excited level's tabulated quadrupole moment Q of +231 mb (Stone, IAEA, INDC(NDS)-0833, 2021). A site's number counts its element's sites in the structure's order.", "The isomer shift is against Ru metal, from the density at the nucleus by a straight line that is fitted to the measured shifts of 11 sites. Four of those are complex ions, which we calculated in salts of our own choice. We haven't compared this nucleus's calculated couplings with measured ones.", "Where the asymmetry is near 1, the signs and Vzz's axis say little."], "values": {"sites": {"Ru1": {"isomer_shift_mm_per_s": -0.21, "quadrupole_coupling_mm_per_s": 0.27, "Vzz_1e21_V_per_m2": 3.52, "asymmetry": 0.68, "Vzz_axis": "at right angles to c"}, "Ru2": {"isomer_shift_mm_per_s": -0.13, "quadrupole_coupling_mm_per_s": 0.3, "Vzz_1e21_V_per_m2": 3.91, "asymmetry": 0.8, "Vzz_axis": "at right angles to c"}, "Ru3": {"isomer_shift_mm_per_s": -0.21, "quadrupole_coupling_mm_per_s": 0.53, "Vzz_1e21_V_per_m2": 6.89, "asymmetry": 0.82, "Vzz_axis": "at right angles to c"}, "Ru4": {"isomer_shift_mm_per_s": -0.49, "quadrupole_coupling_mm_per_s": -0.6, "Vzz_1e21_V_per_m2": -7.8, "asymmetry": 0.88, "Vzz_axis": "at right angles to c"}}, "mean_isomer_shift_mm_per_s": -0.26}, "structure": {"cell": {"a": 9.46, "c": 3.891}, "sites": [["Sc", "1a", 0, 0, 0], ["Sc", "1d", "1/3", "2/3", 0.5], ["Ru", "3j", 0.0965, 0.39, 0], ["Ru", "3j", 0.3879, 0.2107, 0], ["Ru", "3k", 0.0512, 0.7654, 0.5], ["Ru", "3k", 0.5543, 0.1248, 0.5], ["Si", "1e", "2/3", "1/3", 0], ["Si", "3j", 0.0789, 0.6251, 0], ["Si", "3k", 0.2644, 0.0429, 0.5]], "relaxed_in": "r²SCAN", "starting_structure": "a calculated one from the Alexandria database"}, "ground_state": {"method": "r²SCAN", "program": "dft", "energy_above_hull_meV_per_atom": 93, "magnetic_order": "none"}, "notes_on_the_results": {"notes": ["By Löwdin's projections, Ru2's d orbitals hold 7.43 electrons, and dxy + dx²−y² − (dxz + dyz)/2 − dz² is +0.04, with z along the axis of Vzz; Ru3's d orbitals hold 7.45 electrons, and dxy + dx²−y² − (dxz + dyz)/2 − dz² is −0.10, with z along the axis of Vzz; Ru4's d orbitals hold 7.35 electrons, and dxy + dx²−y² − (dxz + dyz)/2 − dz² is −0.06, with z along the axis of Vzz. These counts move charge from anions to cations, so they compare only between sites with like neighbours, and to about 0.03 electron. A positive imbalance makes Vzz more positive, but uneven p orbitals, which aren't counted, often outweigh it."]}, "run_times": {"this_property": ["r²SCAN single point with electric field gradients, 2 runs (21 atoms): 22 s (351 k-points) and 45 s (784 k-points) on 16 vCPUs (AMD EPYC).", "r²SCAN single point (21 atoms, 351 k-points): 26 s on 16 vCPUs (AMD EPYC).", "Together these used 25 vCPU-minutes."]}}